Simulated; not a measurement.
{"formula": "ZrNiRhSi2", "space_group": "I-4m2", "property": "plasma frequency and Fermi velocity", "method": {"name": "r²SCAN", "program": "The DFT code and BoltzTraP2 26.3.1", "known_error": "In our tests on 28 metals, its plasma frequencies missed the measured ones by 13% in the median and were mostly too high, most of all in the magnets Fe and FeSn, at 1.7 and 2.6 times the measured."}, "notes": ["BoltzTraP2 interpolated the bands from 1584 irreducible k-points. The sums over the Fermi surface are at 300 K, without spin–orbit coupling. The plasma frequency is Drude's, unscreened. All electrons are taken to have one mean free path λ, which isn't calculated. Correlations that make electrons heavier are left out.", "These are the figures of the magnetic order that is given, and can change much with that order."], "caution": "The crystal's structure or ground state is in some doubt; see the notes after the results.", "structure": {"cell": {"a": 3.789, "c": 10.026}, "sites": [["Zr", "2a", 0, 0, 0], ["Ni", "2c", 0, 0.5, 0.25], ["Rh", "2d", 0, 0.5, 0.75], ["Si", "4e", 0, 0, 0.3848]], "relaxed_in": "r²SCAN", "starting_structure": "a calculated one from the Open Quantum Materials Database"}, "values": {"plasma_frequency_eV": 4.23, "rms_fermi_velocity_1e5_m_per_s": 4.54, "resistivity_times_mean_free_path_1e-16_ohm_m2": 14.4, "lowest_plasma_frequency_eV": 3.35, "highest_plasma_frequency_eV": 5.59, "resistivity_times_mean_free_path_along_best_axis_1e-16_ohm_m2": 9.14, "resistivity_times_mean_free_path_along_worst_axis_1e-16_ohm_m2": 20.3}, "ground_state": {"method": "r²SCAN", "program": "dft", "energy_above_hull_meV_per_atom": 29, "magnetic_order": "antiferromagnetic", "kind_of_order_is_decided_in_this_method": false}, "notes_on_the_results": {"notes": ["The plasma frequency is 3.35 eV in the ab plane and 5.59 along c, with a root mean square of 4.23. On their own k-mesh, these sums have 0.48 states per eV and atom at the Fermi level.", "The resistivity times λ is 20.3 × 10⁻¹⁶ Ω m² in the ab plane and 9.14 along c, with a harmonic mean of 14.4.", "The remaining notes are on the crystal's structure and ground state.", "The magnetic order is undecided, since the lowest states are too close to rank with confidence. Only some starts reach its moments, and DFT often gives such a metal moments that the real one lacks, so this one's may not be real."]}, "run_times": {"this_property": ["r²SCAN single point with band energies, 9 runs (10 atoms, 600 k-points, spin-polarised): from 28 s (bands at 100 k-points) to 62 s (bands at 620 k-points) on 16 vCPUs (AMD EPYC), summing to 6.8 min.", "BoltzTraP2, band interpolation and Boltzmann transport, 4 runs (10 atoms, 16 bands): from 9 s (100 irreducible k-points) to 25 s (1,584 irreducible k-points) on 4 vCPUs (AMD EPYC), summing to 57 s.", "Together these used 1.9 vCPU-hours."]}}